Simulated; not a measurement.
{"series": "interstitial O beside site 64 in a stack of SiO₂ on Si(001) (model 3), and in stacks of the same bonding, by the stack's biaxial strain", "what_changes": "the stack's biaxial strain", "about": "These values are gathered from the members' own records, and the series may have further members that aren't given here. A pair of members is compared in the methods that have both. The methods disagree on it if two put it in opposite orders, each by more than any stated margin, and it's otherwise too close to tell if one is within that margin. Signs are counted likewise. A percentage is null where the mean size is within the margin. Agreement between methods doesn't show that they're right.", "quantities": [{"quantity": "the formation energy of charge 0, in eV, with atoms exchanged with their elements", "methods_and_checks": [{"for": ["-1.5%: interstitial O, 8.1 Å into the Si from interface 1, squeezed Si(001) under SiO₂ (started beside Si64), from the valence edge of Si"], "about": "Plane-wave PAW DFT, with waves that fade out about a cutoff of 510 eV and end at 561, the one k-point (¼, ¼, ¼) and 0.01 eV of Gaussian smearing. The meta-GGA r²SCAN and the screened hybrid HSE06 each relaxed all the atoms, at a fixed lattice. Each cell is a periodic stack of 200 to 350 atoms or so, and a charge's images are corrected for in a model of layered dielectrics. Each charge has the lowest form that a search found near that site with the charge kept at the defect. Where a level lies outside the stack's gap, one of its charges is only metastable, and may lie several eV over a form that gives its carrier to the bands. A layer's band edges are calculated apart, in the same functional on a k-mesh, and lined up by the potential at its inner atoms. They are the bulk material's, and lack a thin layer's confinement, though a monolayer's are those of the lone sheet. A crystal's have r²SCAN's shift from spin–orbit coupling, which nothing else has, and a glass's lie in the tails of its bands. Against 10 measured levels of dangling bonds at Si and SiC under SiO₂, HSE06 was 0.58 eV off on average (28% of the gap). That failed our check, as it did no better between like cases than predicting no change. On Si its +1/0 levels were on average 0.31 eV too low (28%), and its 0/−1 levels 0.13 eV too high (12%). On SiC those of a C adatom over a second-layer C, which may not be the measured centre, were 2.01 eV too high (62%). Against 46 measured levels of main-group defects in bulk crystals, placed in the middle of such stacks' channels, HSE06 gave a value for 43, and was 0.13 eV off on average (7% of the gap). That missed our marks, but beat predicting no change between like cases. Against 24 measured levels of transition metals placed likewise, HSE06 was 0.18 eV off on average (13% of the gap). That passed our check. Against 9 measured levels in insulators, which are less surely assigned, HSE06 gave a value for 7, and was 0.54 eV off on average (8% of the insulator's calculated gap), mostly too low. That missed our marks, but beat predicting no change between like cases. Against 36 measured valence offsets at insulators, HSE06 was 0.73 eV off on average (36% of their size), mostly too low. That missed our marks, but beat predicting no change between like cases. HSE06's isotropic hyperfine couplings were a median of 22% from 9 measured ones. That missed our marks, but beat predicting no change between like cases. On SiO₂ on squeezed Si(001): The disorder of so small a cell leaves a built-in field of about 0.5 V/nm in the film, in HSE06, which shifts its levels with depth."}, {"for": ["0%: interstitial O, 6.7 Å into the Si from interface 2, Si(001) under SiO₂ (started beside Si64), from the valence edge of Si"], "about": "Plane-wave PAW DFT, with waves that fade out about a cutoff of 510 eV and end at 561, the one k-point (¼, ¼, ¼) and 0.01 eV of Gaussian smearing. The meta-GGA r²SCAN and the screened hybrid HSE06 each relaxed all the atoms, at a fixed lattice. Each cell is a periodic stack of 200 to 350 atoms or so, and a charge's images are corrected for in a model of layered dielectrics. Each charge has the lowest form that a search found near that site with the charge kept at the defect. Where a level lies outside the stack's gap, one of its charges is only metastable, and may lie several eV over a form that gives its carrier to the bands. A layer's band edges are calculated apart, in the same functional on a k-mesh, and lined up by the potential at its inner atoms. They are the bulk material's, and lack a thin layer's confinement, though a monolayer's are those of the lone sheet. A crystal's have r²SCAN's shift from spin–orbit coupling, which nothing else has, and a glass's lie in the tails of its bands. Against 10 measured levels of dangling bonds at Si and SiC under SiO₂, HSE06 was 0.58 eV off on average (28% of the gap). That failed our check, as it did no better between like cases than predicting no change. On Si its +1/0 levels were on average 0.31 eV too low (28%), and its 0/−1 levels 0.13 eV too high (12%). On SiC those of a C adatom over a second-layer C, which may not be the measured centre, were 2.01 eV too high (62%). Against 46 measured levels of main-group defects in bulk crystals, placed in the middle of such stacks' channels, HSE06 gave a value for 43, and was 0.13 eV off on average (7% of the gap). That missed our marks, but beat predicting no change between like cases. Against 24 measured levels of transition metals placed likewise, HSE06 was 0.18 eV off on average (13% of the gap). That passed our check. Against 9 measured levels in insulators, which are less surely assigned, HSE06 gave a value for 7, and was 0.54 eV off on average (8% of the insulator's calculated gap), mostly too low. That missed our marks, but beat predicting no change between like cases. Against 36 measured valence offsets at insulators, HSE06 was 0.73 eV off on average (36% of their size), mostly too low. That missed our marks, but beat predicting no change between like cases. HSE06's isotropic hyperfine couplings were a median of 22% from 9 measured ones. That missed our marks, but beat predicting no change between like cases. On SiO₂ on Si(001) (model 3): The disorder of so small a cell leaves a built-in field of about 0.5 V/nm in the film, in HSE06, which shifts its levels with depth."}, {"for": ["+1.5%: interstitial O, 8.3 Å into the Si from interface 1, stretched Si(001) under SiO₂ (started beside Si64), from the valence edge of Si"], "about": "Plane-wave PAW DFT, with waves that fade out about a cutoff of 510 eV and end at 561, the one k-point (¼, ¼, ¼) and 0.01 eV of Gaussian smearing. The meta-GGA r²SCAN and the screened hybrid HSE06 each relaxed all the atoms, at a fixed lattice. Each cell is a periodic stack of 200 to 350 atoms or so, and a charge's images are corrected for in a model of layered dielectrics. Each charge has the lowest form that a search found near that site with the charge kept at the defect. Where a level lies outside the stack's gap, one of its charges is only metastable, and may lie several eV over a form that gives its carrier to the bands. A layer's band edges are calculated apart, in the same functional on a k-mesh, and lined up by the potential at its inner atoms. They are the bulk material's, and lack a thin layer's confinement, though a monolayer's are those of the lone sheet. A crystal's have r²SCAN's shift from spin–orbit coupling, which nothing else has, and a glass's lie in the tails of its bands. Against 10 measured levels of dangling bonds at Si and SiC under SiO₂, HSE06 was 0.58 eV off on average (28% of the gap). That failed our check, as it did no better between like cases than predicting no change. On Si its +1/0 levels were on average 0.31 eV too low (28%), and its 0/−1 levels 0.13 eV too high (12%). On SiC those of a C adatom over a second-layer C, which may not be the measured centre, were 2.01 eV too high (62%). Against 46 measured levels of main-group defects in bulk crystals, placed in the middle of such stacks' channels, HSE06 gave a value for 43, and was 0.13 eV off on average (7% of the gap). That missed our marks, but beat predicting no change between like cases. Against 24 measured levels of transition metals placed likewise, HSE06 was 0.18 eV off on average (13% of the gap). That passed our check. Against 9 measured levels in insulators, which are less surely assigned, HSE06 gave a value for 7, and was 0.54 eV off on average (8% of the insulator's calculated gap), mostly too low. That missed our marks, but beat predicting no change between like cases. Against 36 measured valence offsets at insulators, HSE06 was 0.73 eV off on average (36% of their size), mostly too low. That missed our marks, but beat predicting no change between like cases. HSE06's isotropic hyperfine couplings were a median of 22% from 9 measured ones. That missed our marks, but beat predicting no change between like cases. On SiO₂ on stretched Si(001): The disorder of so small a cell leaves a built-in field of about 0.5 V/nm in the film, in HSE06, which shifts its levels with depth."}], "members": [{"member": "-1.5%: interstitial O, 8.1 Å into the Si from interface 1, squeezed Si(001) under SiO₂ (started beside Si64), from the valence edge of Si", "note": "A cell of twice the area moves HSE06's energy of charge 0 by +0.17 eV, so the values aren't converged to better than that.", "HSE06": -2.72, "HISS": -2.94, "r²SCAN": -2.9}, {"member": "0%: interstitial O, 6.7 Å into the Si from interface 2, Si(001) under SiO₂ (started beside Si64), from the valence edge of Si", "note": "A cell of twice the area moves HSE06's energy of charge 0 by +0.17 eV, so the values aren't converged to better than that.", "HSE06": -2.78, "HISS": -3.02, "r²SCAN": -2.96}, {"member": "+1.5%: interstitial O, 8.3 Å into the Si from interface 1, stretched Si(001) under SiO₂ (started beside Si64), from the valence edge of Si", "HSE06": -2.87, "HISS": -3.12, "r²SCAN": -3.06}], "agreement": {"margin": 0.05, "all methods": {"on_each_member's_sign": {"agree": 3, "disagree": 0}, "on_each_pair's_order": {"agree": 3, "disagree": 0}}, "HISS against HSE06": {"on_each_member's_sign": {"agree": 3, "disagree": 0}, "on_each_pair's_order": {"agree": 3, "disagree": 0}, "mean_difference": -0.237, "mean_absolute_difference_as_percent_of_the_mean_size": 8.5, "mean_absolute_difference_in_changes_between_members_as_percent_of_their_mean_size": 20.0}, "r²SCAN against HSE06": {"on_each_member's_sign": {"agree": 3, "disagree": 0}, "on_each_pair's_order": {"agree": 3, "disagree": 0}, "mean_difference": -0.183, "mean_absolute_difference_as_percent_of_the_mean_size": 6.6, "mean_absolute_difference_in_changes_between_members_as_percent_of_their_mean_size": 6.7}}}]}